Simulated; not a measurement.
{"formula": "NbMnFeSn", "space_group": "F-43m", "property": "magnetic ordering temperature, exchange couplings and magnons", "method": {"name": "r²SCAN linear response, with a classical Monte Carlo", "program": "The DFT code and UppASD 6.0.2"}, "notes": ["The spins are turned slightly, with all the electrons free to relax, and the energy is mapped on E = −Σ J e·e over pairs of unit vectors, so a positive J favours parallel spins.", "The model leaves out anisotropy, which can hold a collinear order against a small gain.", "The Curie–Weiss temperature is much rougher than an ordering temperature, and can have the wrong sign where couplings compete.", "A coupling's neighbours are the number of such pairs that an atom of its first site has, on average.", "The values leave out spin–orbit coupling.", "The remaining notes are on the crystal's structure and ground state.", "r²SCAN puts the magnetic metals Cr, Fe and Co too low in energy beside many of their compounds, so one that has been made can seem unstable, most of all where that element is among its competing phases.", "r²SCAN can give a metal moments that are too large, or that the real one lacks, and can choose the wrong order."], "caution": "Some of these results are doubtful; see the notes after them.", "structure": {"cell": {"a": 6.283}, "sites": [["Nb", "4a", 0, 0, 0], ["Mn", "4c", 0.25, 0.25, 0.25], ["Fe", "4d", 0.75, 0.75, 0.75], ["Sn", "4b", 0.5, 0.5, 0.5]], "relaxed_in": "r²SCAN", "starting_structure": "a calculated one from the Alexandria database"}, "values": {"neel_temperature_K": null, "mean_field_temperature_K": null, "curie_weiss_temperature_K": 70, "model_keeps_the_order": false, "magnon_bandwidth_meV": null, "mean_spins_with_what_they_induce_μB": {"Mn": 2.14, "Fe": 1.86}, "chief_couplings": [{"pair": "Mn–Fe", "distance_Å": 3.14, "neighbours": 4, "spins": "parallel", "J_meV": 50.4}, {"pair": "Mn–Fe", "distance_Å": 3.14, "neighbours": 2, "spins": "opposed", "J_meV": 27.2}, {"pair": "Mn–Fe", "distance_Å": 5.44, "neighbours": 4, "spins": "opposed", "J_meV": -10.4}, {"pair": "Mn–Fe", "distance_Å": 5.44, "neighbours": 4, "spins": "opposed", "J_meV": 8.0}, {"pair": "Mn–Fe", "distance_Å": 7.02, "neighbours": 16, "spins": "half opposed", "J_meV": 1.7}, {"pair": "Mn–Fe", "distance_Å": 7.02, "neighbours": 8, "spins": "parallel", "J_meV": 0.7}, {"pair": "Mn–Fe", "distance_Å": 9.42, "neighbours": 30, "spins": "33% opposed", "J_meV": {"from": -5.9, "to": 0.3}}, {"pair": "Mn–Mn", "distance_Å": 4.44, "neighbours": 8, "spins": "opposed", "J_meV": -21.3}, {"pair": "Mn–Mn", "distance_Å": 4.44, "neighbours": 4, "spins": "parallel", "J_meV": -9.7}, {"pair": "Mn–Mn", "distance_Å": 6.28, "neighbours": 4, "spins": "parallel", "J_meV": 4.4}, {"pair": "Mn–Mn", "distance_Å": 6.28, "neighbours": 2, "spins": "parallel", "J_meV": 1.6}, {"pair": "Fe–Fe", "distance_Å": 4.44, "neighbours": 12, "spins": "67% opposed", "J_meV": -21.7}]}, "ground_state": {"method": "r²SCAN", "program": "dft", "energy_above_hull_meV_per_atom": 110, "magnetic_order": "antiferromagnetic"}, "repeats": [{"of": "the spins' linear response", "report": ["It gave no result. No other code that we have gives this response for a metal."]}], "notes_on_the_results": {"notes": ["With all its spins parallel, the crystal lies 14 meV per spin above this order in r²SCAN, which is far less than in the model. So its spins don't follow the model, and none of these values can be relied on.", "In this calculation it is a metal.", "All of one atom's couplings add up to: Mn +300, Fe +238 meV. In such a sum each counts as positive where it favours this order. The model fades them out between 12 and 24 Å, and each sum is of the faded ones, though the chief couplings are given whole. Pairs that the crystal's symmetry relates have different couplings in this order, which no Heisenberg model on a rigid lattice would give. One cause may be that the order strains the cell, so that the pairs' lengths differ from those listed by up to 0.07 Å. The couplings are therefore averaged for all but the magnons, and then add up to: Mn +161, Fe +177 meV. In the model, parallel spins lie 79 meV per spin above this order, with the structure held.", "Cooled in UppASD, the model ends in a spiral or canted state, 3.3 meV per spin below this order. That gain is 3.8% of the cooled state's energy. In that state the Mn–Fe pairs at 3.14 Å that are opposed in this order have a mean cosine of +1.00, and the Mn–Fe pairs at 3.14 Å that are parallel in this order have a mean cosine of +0.15.", "In a classical Monte Carlo (UppASD) the cooled state orders at 351 K, against 682 K in mean field. Since that state isn't the collinear order that was calculated, neither of its temperatures is given as a value. Couplings from small turns may not hold so far from the calculated order, so they suggest only that turning some spins would lower it.", "The response is on a k-mesh of 864 points, with a smearing of 0.1 eV.", "A metal's distant couplings converge slowly. In our test on 142 metals of up to 16 atoms, by the force theorem, a k-mesh 1.5 times as fine, with the couplings faded out by 36 Å, changed the mean-field temperature by a median 1%. It changed those stiffnesses and magnon speeds that we would give as values by a median 3%, and one in ten by over 14%, and it reversed the order's stability against small turns in 9 of the metals.", "The remaining notes are on the crystal's structure and ground state.", "In its magnetic order, a distortion strains the crystal by up to 0.8%, which is averaged out in the structure that is given."]}, "run_times": {"this_property": ["r²SCAN single point (8 atoms, 108 k-points, spin-polarised, light settings): 9 s on 4 vCPUs (AMD EPYC).", "r²SCAN single point with exchange couplings (8 atoms, 864 k-points, spin-polarised): 6.3 min on 16 vCPUs (Intel Xeon).", "UppASD, classical Heisenberg Monte Carlo temperature scan with the model's ground state and spin waves (4 spins and 3,740 couplings per cell, supercells of some thousands of spins): 27 min on 4 vCPUs (Intel Xeon).", "Together these used 3.5 vCPU-hours."]}}